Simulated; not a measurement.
{"formula": "H4B2O4", "space_group": "P2_1/c", "property": "refractive index and optical absorption", "method": {"name": "r²SCAN+rVV10 by independent particles, moved to HSE06's gap, without excitons, local fields, phonons or spin–orbit coupling", "program": "dft", "known_error": "In our tests on three crystals of molecules or rare-gas atoms the refractive index was 6 to 9% too high, partly because their relaxed cells are denser than the measured ones."}, "notes": ["Local fields, which are strong in a molecule or a molecular ion, would lower the index most along its bonds, and can halve the birefringence.", "The onsets rest on HSE06's gap, which is too narrow in such crystals, and leave out excitons, which lower a real edge and so take back much of that error, or reverse it. In our two tests, that gap lay 0.3 and 0.4 eV above the measured edge of absorption.", "The remaining notes are on the crystal's structure and ground state.", "In a crystal of molecules, the gap in r²SCAN+rVV10 was typically 35 to 45% narrower than by G₀W₀ in our tests."], "caution": "The crystal's structure or ground state is in some doubt; see the notes after the results.", "values": {"refractive_index_at_long_wavelengths": 1.56, "electronic_permittivity": 2.44, "refractive_index_at_589_nm": 1.57, "refractive_index_at_589_nm_by_polarisation": {"at 28° from c": 1.48, "along b": 1.61, "at 51° from a": 1.62}, "birefringence_at_long_wavelengths": 0.139, "birefringence_at_589_nm": 0.139, "abbe_number": 63, "onset_of_direct_absorption_at_1_per_μm_eV": 6.57, "onset_above_band_gap_eV": 0.25, "onset_of_direct_absorption_at_10_per_μm_eV": 6.8, "direct_absorption_at_589_nm_per_μm": 0, "efficiency_of_an_ideal_solar_cell_0.5_μm_thick_by_direct_absorption_percent": 0.0}, "structure": {"cell": {"a": 7.065, "b": 7.616, "c": 6.786, "beta": 113.33}, "sites": [["H", "4e", 0.0671, 0.2006, 0.0598], ["H", "4e", 0.2038, 0.5655, 0.6979], ["H", "4e", 0.3318, 0.6195, 0.3494], ["H", "4e", 0.3795, 0.1602, 0.8818], ["B", "4e", 0.0787, 0.5767, 0.0863], ["B", "4e", 0.4249, 0.0823, 0.4221], ["O", "4e", 0.0525, 0.7453, 0.5624], ["O", "4e", 0.2474, 0.0556, 0.2429], ["O", "4e", 0.2478, 0.5224, 0.2607], ["O", "4e", 0.4785, 0.2465, 0.9762]], "relaxed_in": "r²SCAN+rVV10", "starting_structure": "a measured one from the Crystallography Open Database"}, "ground_state": {"method": "r²SCAN+rVV10", "program": "dft", "energy_above_hull_meV_per_atom": 187, "magnetic_order": "none"}, "notes_on_the_results": {"notes": ["Every transition is moved up by 1.14 eV, which makes the least direct gap 6.32 eV, as in HSE06. That is also its band gap, to within 0.02 eV.", "The transition across r²SCAN+rVV10's least direct gap, at Γ, is forbidden or nearly so: its Kane energy 2|p|²/m is under 0.01 eV. The first transition at that point whose mean Kane energy is 1 eV or more lies 1.29 eV higher.", "Some polarisation reaches 1 per μm at 6.55 eV, and at 7.01 eV all of them do, a spread of 0.46 eV. The first polarisation lies at 29° from a and the last at 55° from c, 88° apart.", "Up to 13 eV, the mean ε₂, smoothed by 0.1 eV, has peaks of 0.84 at 7.1 eV, 2.6 at 8.1 eV, 1.9 at 9.5 eV and 2.7 at 12.2 eV.", "The remaining notes are on the crystal's structure and ground state.", "Its volume ends 7% smaller than in the measured structure from which it began. The calculation leaves out thermal and zero-point expansion.", "Learned potentials relaxed some other structures of this formula and put them higher, and DFT didn't calculate them, so one may still be lower."]}, "run_times": {"this_property": ["HSE06 single point with band energies (40 atoms, 20 k-points, bands at 7 k-points): 15 s on 16 vCPUs (AMD EPYC).", "r²SCAN+rVV10 single point with independent-particle optics (40 atoms, 48 k-points, 156 bands, k·p interpolation between the k-points): 29 s on 16 vCPUs (Intel Xeon).", "r²SCAN+rVV10 single point with independent-particle optics (40 atoms, 48 k-points, 1 k-point for the optics, 62 empty bands): 22 s on 16 vCPUs (Intel Xeon).", "Together these used 18 vCPU-minutes."]}}